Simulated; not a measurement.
{"formula": "Zr2ZnAs", "space_group": "Amm2", "property": "electric field gradients and quadrupole couplings", "method": {"name": "r²SCAN", "program": "dft", "known_error": "In our tests on 74 crystals, 83 quadrupole couplings of various elements lay typically 10% from the measured ones, and within 25% four times in five, though small ones can be far off."}, "notes": ["The gradients are for atoms at rest. Vzz is the tensor's principal value of largest size. A coupling is the size of eQVzz/h, for the isotope's tabulated quadrupole moment Q (Stone, IAEA, INDC(NDS)-0833, 2021). A site's number counts its element's sites in the structure's order."], "caution": "Some of these results are doubtful; see the notes after them.", "structure": {"cell": {"a": 3.84, "b": 3.796, "c": 10.207}, "sites": [["Zr", "2a", 0, 0, 0], ["Zr", "2b", 0.5, 0, 0.2942], ["Zn", "2a", 0, 0, 0.7333], ["As", "2b", 0.5, 0, 0.57]], "relaxed_in": "r²SCAN", "starting_structure": "a calculated one from the Alexandria database"}, "values": {"sites": {"Zr1": {"Vzz_1e21_V_per_m2": -7.75, "asymmetry": 0.05, "isotope": "91Zr", "quadrupole_coupling_size_MHz": 33.0, "highest_NQR_line_MHz": 9.88}, "Zr2": {"Vzz_1e21_V_per_m2": 5.81, "asymmetry": 0.86, "isotope": "91Zr", "quadrupole_coupling_size_MHz": 24.7, "highest_NQR_line_MHz": 6.69}, "Zn": {"Vzz_1e21_V_per_m2": -3.81, "asymmetry": 0.73, "isotope": "67Zn", "quadrupole_coupling_size_MHz": 11.2, "highest_NQR_line_MHz": 3.11}, "As": {"Vzz_1e21_V_per_m2": -4.59, "asymmetry": 0.38, "Vzz_axis": "along b", "isotope": "75As", "quadrupole_coupling_size_MHz": 34.5, "highest_NQR_line_MHz": 17.7}}}, "ground_state": {"method": "r²SCAN", "program": "dft", "energy_above_hull_meV_per_atom": 56, "magnetic_order": "none"}, "notes_on_the_results": {"notes": ["By Löwdin's projections, As's p orbital along the axis of Vzz holds 1.34 electrons, and the two across it 1.34 each on average. These counts move charge from anions to cations, so they compare only between sites with like neighbours, and to about 0.03 electron. In our tests an imbalance of under 0.2 electron followed the gradient poorly.", "At Zr1, Zr2 and Zn, a coarser mesh of k-points may change the gradient by up to a quarter, or by 0.04 × 10²¹ V/m² where it is small.", "Where the asymmetry is near 1, Vzz's sign and axis say little.", "The remaining notes are on the crystal's structure and ground state.", "Another structure of this formula, one from Alexandria in space group P2_1/m, lies 16 meV per atom below the crystal."]}, "run_times": {"this_property": ["r²SCAN single point with electric field gradients, 2 runs (4 atoms): 17 s (5,400 k-points) and 44 s (13,440 k-points) on 16 vCPUs (AMD EPYC).", "r²SCAN single point (4 atoms, 2,880 k-points): 68 s on 4 vCPUs (Intel Xeon).", "Together these used 21 vCPU-minutes."]}}